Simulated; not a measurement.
{"fragment": "Mo(cyclo[C(CHCH3)CHCHCHCH])(EtCp)", "formula": "MoC14H17", "abbreviations": {"EtCp": "ethylcyclopentadienyl, C7H9"}, "face": "Mo(110)", "about": "Part of a network of reactions for the thermal atomic layer deposition of Mo on itself. The slab was cut from the crystal at rev-vdW-DF2's lattice (a = 3.149 Å), and is 6.7 Å thick, with its lowest 50% of atoms held. In rev-vdW-DF2's tests of this slab with Cl, CO and an adatom, a finer k-mesh than the energies' moved an energy of adsorption by up to 0.03 eV (1.5%), a wider cell (where the site was the same) by 0.02 eV (0.8%), and more held layers by 0.02 eV (0.9%), where the percentages are of those energies' mean size. ", "method": "Plane-wave PAW DFT. rev-vdW-DF2 made the structures and vibrations, from starts that learned potentials proposed, and r²SCAN+rVV10, optB88-vdW and RPBE are single points on those structures. optB88-vdW is close kin to rev-vdW-DF2, so their agreement shows little, and RPBE has no dispersion, so it binds large fragments too weakly. A star marks what is adsorbed. Each fragment is alone in its cell on a clean face, where a film that grows is crowded and rough. Energies are electronic, with no zero-point energy unless they say so. The slab is Mo100, with its lowest 50 atoms held, in a cell of 1.75 nm² by 25 Å, with a dipole correction. Its k-mesh is 2×2 shifted for structures and 3×3 for energies, which are extrapolated from a Gaussian smearing of 0.2 eV. Each energy had a search for lower electronic states. rev-vdW-DF2's also tested for a magnet, and the other methods have spin only where it found one. Free molecules and solids were relaxed in rev-vdW-DF2 too, in cells and meshes of their own, and each method has one cutoff for them and the slab. Atoms count as bonded within 1.22 times the sum of their covalent radii plus 0.1 Å, and hollows of different stacking aren't told apart. Wavenumbers are with the slab held still, so by the reduced mass the stretch of a bond to one of its atoms is too low, by up to about half where that atom is much the lighter.", "search": "The learned potential PET-MAD relaxed 64 starts, which were made by docking it at random sites. It then tried 32 changes to the lowest. Another learned potential relaxed 96 more starts. DFT relaxed 4 of the proposed structures. Its state came from none of those searches' starts, but from a second search or a saddle's descent.", "known_errors": ["Against 9 binding energies of H, O and small molecules on Ru, Rh and Ir, derived from measurements, the mean absolute error was 0.33 eV (29% of the mean size) in rev-vdW-DF2, 0.49 (43%) in r²SCAN+rVV10, 0.33 (29%) in optB88-vdW and 0.29 (25%) in RPBE. In rev-vdW-DF2, all of them were too strong. RPBE's error is mostly that of NH₃ and two alkanes, which it binds too weakly or not at all. In rev-vdW-DF2, 7 differences between them of over 0.2 eV (0.61 on average) were 25% off, and 100% had the right sign. So rev-vdW-DF2 missed our pass mark (0.2 eV and 25%, with differences under 50% off and 85% right in sign). Trends between faces are barely tested. No measured case had a halogen, a precursor or a large ligand, or was on Mo or a compound.", "In all 26 whole reactions that were checked against tabulated enthalpies (of metal halides, carbonyls and RuO₄), all four methods put the way from the gaseous precursor to the film too far uphill, by a mean 1.6 to 1.9 eV a molecule (47% to 57% of the mean size). Their spread doesn't show this error, and how it's shared among the steps is unknown.", "A random 75 early fragments were searched again, about three times as hard and from another seed. In rev-vdW-DF2 that found a state over 0.1 eV lower (3% of a mean formation energy) in 6 of them, by at most 0.8 eV. The larger ones among them had had about 50 to 65 starts on PET-MAD, where later ones have 112."], "first_starts_that_became_something_else_on_PET-MAD": {"Mo(cyclo[C(CH2CH3)CHCCHCH])(cyclo[C(CHCH3)CHCHCHCH])* + H*": 3, "Mo(cyclo[C(CH2CH3)CCCHCH])(cyclo[C(CHCH3)CCCHCH])* + 4 H*": 1, "Mo(cyclo[C(CCH3)CCHCHCH])(EtCp)* + 2 H*": 1, "Mo(cyclo[C(CHCH3)CCHCHCH])(EtCp)* + H*": 1, "others": 2}, "formation_energy_eV": {"reaction": "Mo(solid) + 14 CH4(g) → Mo(cyclo[C(CHCH3)CHCHCHCH])(EtCp)* + 19.5 H2(g)", "rev-vdW-DF2": 10.29, "r²SCAN+rVV10": 11.75, "optB88-vdW": 10.42, "RPBE": 14.99, "range": "4.70 eV, 40% of their mean size (1.46 eV without RPBE)", "signs": "agree"}, "in_rev-vdW-DF2": {"bonded": "Mo to 4 Mo; C to 1 Mo (×4); H to 1 Mo; C to 2 Mo (×3)", "bonds_to_the_slab_Å": {"Mo1–Mo(s)": [2.57, 2.64, 2.72, 3.1], "C12–Mo(s)": [2.53], "H13–Mo(s)": [2.15], "C22–Mo(s)": [2.37, 2.48], "C24–Mo(s)": [2.26], "C25–Mo(s)": [2.19], "C27–Mo(s)": [2.35, 2.61], "C29–Mo(s)": [2.32], "C31–Mo(s)": [2.42, 2.61]}, "own_bonds_Å": {"C2–C6": 1.53, "Mo1–C9": 2.38, "C6–C9": 1.5, "Mo1–C10": 2.35, "C9–C10": 1.42, "Mo1–C12": 2.3, "C10–C12": 1.44, "Mo1–C14": 2.33, "C12–C14": 1.44, "Mo1–C16": 2.36, "C9–C16": 1.44, "C14–C16": 1.42, "C18–C22": 1.52, "C22–C24": 1.45, "Mo1–C25": 2.45, "C24–C25": 1.49, "Mo1–H26": 2.09, "C25–C27": 1.49, "C27–C29": 1.48, "C24–C31": 1.47, "C29–C31": 1.48}, "bader_charge_e": -1.27, "bader_charges_e": {"Mo1": 0.56, "C2": 0.03, "C6": 0.07, "C9": -0.11, "C10": -0.13, "C12": -0.25, "C14": -0.12, "C16": -0.14, "C18": 0.02, "C22": -0.27, "C24": -0.14, "C25": -0.32, "C27": -0.24, "C29": -0.23, "C31": -0.25}, "work_function_eV": {"clean": 4.84, "with_it": 3.8}, "d_band_centre_of_the_bonded_atoms_when_clean_eV": -0.2, "largest_move_of_a_slab_atom_Å": 0.15, "wavenumbers_cm-1": "43 59 66 83 94 108 123 127 145 173 188 197 210 222 245 251 257 294 322 327 347 356 419 432 463 538 564 568 575 603 613 710 729 752 757 759 785 807 821 832 853 859 879 927 929 936 954 960 968 991 1003 1023 1029 1040 1049 1058 1061 1117 1154 1172 1179 1206 1229 1251 1259 1273 1292 1313 1346 1355 1359 1364 1372 1384 1421 1439 1446 1453 1457 2589 2624 2628 2812 2901 2910 2946 2950 2996 3011 3015 3030 3038 3070 3110 3123 3143", "poses_and_their_eV_above_it_on_the_structures_mesh": [["Mo to 4 Mo; C to 1 Mo (×4); H to 1 Mo; C to 2 Mo (×3)", 0.0], ["Mo to 4 Mo; C to 1 Mo (×4); H to 1 Mo; C to 2 Mo (×2); C to 3 Mo", 0.08], ["Mo to 4 Mo; C to 1 Mo (×5); H to 1 Mo; C to 2 Mo (×2)", 0.26], ["Mo to 4 Mo; C to 2 Mo (×3); H to 1 Mo; C to 1 Mo (×2); C to 3 Mo (×2)", 0.69]], "structure_Å": "Mo1 0.00 0.00 2.03; C2 0.26 -2.00 5.58; H3 0.14 -2.90 6.20; H4 1.03 -2.23 4.82; H5 0.65 -1.20 6.22; C6 -1.07 -1.61 4.94; H7 -1.44 -2.43 4.30; H8 -1.83 -1.49 5.73; C9 -1.07 -0.34 4.13; C10 -2.06 -0.01 3.16; H11 -2.91 -0.62 2.89; C12 -1.78 1.31 2.66; H13 -2.54 1.97 2.15; C14 -0.62 1.81 3.36; H15 -0.19 2.80 3.24; C16 -0.19 0.79 4.25; H17 0.68 0.85 4.90; C18 1.27 -5.16 2.86; H19 2.30 -5.54 2.92; H20 0.63 -5.96 2.43; H21 0.90 -5.00 3.89; C22 1.19 -3.86 2.06; H23 0.17 -3.38 2.17; C24 2.22 -2.86 2.20; C25 2.01 -1.39 2.24; H26 1.45 -1.02 3.15; C27 3.37 -0.81 2.08; H28 3.59 0.17 2.53; C29 4.38 -1.88 2.13; H30 5.30 -1.74 2.70; C31 3.66 -3.17 2.17; H32 4.06 -4.03 2.70; Mo(s) 1.66 -0.97 0.12; Mo(s) 0.76 1.58 0.06; Mo(s) -1.16 -1.11 0.03; Mo(s) -1.94 1.50 0.13; Mo(s) 2.50 -3.67 0.10; Mo(s) -0.22 -3.58 0.03; Mo(s) 4.40 -1.03 -0.03; Mo(s) 5.23 -3.59 0.13"}, "notes_on_the_results": {"doubts": ["It has a ring that lies on the slab, and holds its Mo by only one carbon, so it's well on the way to splitting."]}, "run_times": ["a search for a fragment's poses with the learned potential PET-MAD (132 atoms): 702 s on 16 vCPUs (AMD EPYC).", "relaxations with a learned potential, and not DFT (132 atoms): 33 s on one shared H100.", "rev-vdW-DF2 relaxation of a slab, 5 runs (100 to 132 atoms): 112 to 682 s each on 16 vCPUs (AMD EPYC).", "rev-vdW-DF2 single point on a slab, with a search for lower electronic states, 3 runs (100 to 132 atoms): 64 to 757 s each on 16 vCPUs (AMD EPYC).", "r²SCAN+rVV10 single point on a slab, with a search for lower electronic states, 2 runs (100 to 132 atoms): 253 to 1,235 s each on 16 vCPUs (AMD EPYC, Intel Xeon).", "optB88-vdW single point on a slab, with a search for lower electronic states, 2 runs (100 to 132 atoms): 78 to 548 s each on 16 vCPUs (AMD EPYC, Intel Xeon).", "RPBE single point on a slab, with a search for lower electronic states, 2 runs (100 to 132 atoms): 63 to 82 s each on 16 vCPUs (AMD EPYC).", "a run of the DFT code that needed more memory (132 atoms): 506 s on 16 vCPUs (AMD EPYC).", "rev-vdW-DF2 single point on a slab, with a search for lower electronic states (132 atoms): 230 s on 32 vCPUs (AMD EPYC).", "rev-vdW-DF2 force constants of an adsorbate by finite differences in the DFT code, 6 runs (132 atoms): 974 to 3,147 s each on 16 vCPUs (AMD EPYC, Intel Xeon)."]}